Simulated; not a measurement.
{"reaction": "AlF2Cl → AlF2 + Cl", "what": "Loss of Cl from chlorodifluoroaluminium as a radical, in the gas", "about": "Each species is calculated as one uncharged molecule in vacuum, in its lowest form found, whatever its form in a real solid, liquid or vapour. Molecules are chosen to fill series, and some have never been made.", "series": ["Loss of Cl from MF2Cl as a radical, in the gas", "Loss of X from AlF2X as a radical, in the gas", "Loss of Cl from AlClZ2 as a radical, in the gas", "Loss of Cl from AlClₙF₃₋ₙ as a radical, in the gas"], "method": {"program": "The DFT code, in Gaussian basis sets, with all electrons and scalar relativity (X2C).", "structures": "Shapes, conformers and spins were searched with the learned potential OrbMol-v2. The lowest few of each spin were then relaxed in PBE0-D3(BJ), which also gave the harmonic vibrations. That used x2c-TZVPPall on C and H, and the energies' basis on other atoms.", "energies": "Single points on those structures, each with a search for lower electronic states, in x2c-TZVPPall (quadruple zeta from K on) with added diffuse functions, and with no counterpoise correction. Open shells are unrestricted, and so is a singlet where that lowers it. Each species has the spin that is lowest in ωB97M-V, which is the main method. ωB97M(2) is a double hybrid.", "CCSD(T)": "On restricted Hartree–Fock orbitals, in x2c-TZVPPall, plus MP2's change on going to x2c-QZVPPall with added diffuse functions. Hf to Hg instead have cc-pwCVTZ-PP and cc-pwCVQZ-PP, with core potentials. The valence is correlated, with any shells just under it, and the rest is frozen. It isn't extrapolated to a complete basis.", "thermal_terms": "An ideal gas at 1 bar, of rigid rotors with PBE0-D3(BJ)'s unscaled harmonic vibrations. The entropy of modes under about 100 cm⁻¹ is damped by Grimme's formula. Only one conformer counts, so entropies and free energies of floppy molecules are rough. All the methods share these terms, and the spin–orbit shift.", "charges_and_bond_orders": "Intrinsic charges and spin populations come from the DFT code's own form of intrinsic atomic orbitals, and bond orders are Wiberg–Mayer indices in similar orbitals.", "spin_orbit_coupling": "Only degenerate radicals' first-order lowering is counted, from their PBE0 orbitals, or for a free atom from the DFT code's built-in PBE atom."}, "check_against_measurements": "This reaction counts as unchecked, as the check had too few cases like it. On 36 measured main-group bond enthalpies (nearly all to H, halogens or alkyls, and none of them to Ga or In), ωB97M-V is off by a mean of 10 kJ/mol (3.1%), and passes the marks that were set beforehand.", "check_of_the_search": "Of 139 random reactions that were searched again, with 2.5 times the effort and other random starts, 0 of 263 species and 2 of 32 saddles came out over 4 kJ/mol lower. The largest fall in a barrier was 41 kJ/mol (13%). The reaction enthalpies moved by a mean of 0.1 kJ/mol (0.04%). That leaves out 1 whose repeat hadn't ended.", "products_less_reactants": {"enthalpy_at_298_K_kJ_per_mol": {"ωB97M-V": 491.7, "PBE0-D3(BJ)": 471.9, "r²SCAN-D4": 477.6, "ωB97M(2)": 477.9, "CCSD(T)": 482.6}, "agreement": "The 5 values agree on its sign. They span 20 kJ/mol, or 4% of ωB97M-V's.", "its_parts_kJ_per_mol": {"ωB97M-V electronic energy": 498.9, "spin–orbit shift": -3.7, "PBE0-D3(BJ) zero-point energy": -6.5, "heating to 298 K": 3.0}, "PBE0-D3(BJ)_entropy_at_298_K_J_per_mol_K": 132, "ωB97M-V_Gibbs_energy_at_1_bar_kJ_per_mol": {"298 K": 452, "500 K": 426, "700 K": 399}, "D3(BJ)_dispersion's_part_of_PBE0's_value_kJ_per_mol": 3.2}, "the_broken_bond_in_PBE0-D3(BJ)": {"ligand": "Cl", "distances_Å": {"Al–Cl": 2.06}, "bond_order": 1.0, "relaxed_force_constant_N_per_m": 296, "ligand's_intrinsic_charge_e": -0.35, "ligand's_Bader_charge_e": -0.8, "electronic_energy_to_part_the_unrelaxed_fragments_kJ_per_mol": 478, "their_relaxation_afterwards_kJ_per_mol": {"the rest": -1, "the ligand": 0}}, "ceilings_on_the_rate": {"method": "A rough ceiling, as no path was searched: the equilibrium constant, times the rate at which the two products would rejoin if every collision of hard spheres 5 Å across did so, and at most kT/h. A barrier to rejoining, a change of spin or the need to line up makes the real rate lower, perhaps by powers of ten. It's the forward rate alone, in the high-pressure limit, so a small molecule at a reactor's pressure can be far slower, and a surface far faster. The rates aren't checked against measurements, and an error of 10 kJ/mol changes one 8-fold at 300 °C. The methods share their entropies, whose error can be tenfold too, and isn't in the spread.", "200 °C": {"log10_of_the_rate_per_s": {"ωB97M-V": -37.5, "PBE0-D3(BJ)": -35.3, "r²SCAN-D4": -35.9, "ωB97M(2)": -36.0, "CCSD(T)": -36.5}, "spread_across_methods_in_powers_of_ten": 2.2, "in_ωB97M-V": {"set_by": "the products' parting", "ΔH_kJ_per_mol": 492, "log10_of_the_prefactor_of_exp(−ΔH/RT)_per_s": 16.8}}, "300 °C": {"log10_of_the_rate_per_s": {"ωB97M-V": -28.0, "PBE0-D3(BJ)": -26.2, "r²SCAN-D4": -26.8, "ωB97M(2)": -26.8, "CCSD(T)": -27.2}, "spread_across_methods_in_powers_of_ten": 1.8, "in_ωB97M-V": {"set_by": "the products' parting", "ΔH_kJ_per_mol": 492, "log10_of_the_prefactor_of_exp(−ΔH/RT)_per_s": 16.8}}, "400 °C": {"log10_of_the_rate_per_s": {"ωB97M-V": -21.4, "PBE0-D3(BJ)": -19.9, "r²SCAN-D4": -20.3, "ωB97M(2)": -20.3, "CCSD(T)": -20.7}, "spread_across_methods_in_powers_of_ten": 1.5, "in_ωB97M-V": {"set_by": "the products' parting", "ΔH_kJ_per_mol": 492, "log10_of_the_prefactor_of_exp(−ΔH/RT)_per_s": 16.8}}}, "species": [{"species": "AlF2Cl", "name": "chlorodifluoroaluminium", "formula": "AlClF2", "spin": "singlet", "starts_relaxed": {"by the learned potential": 16, "by DFT, until clearly higher": 3}, "in_PBE0-D3(BJ)": {"bonds_to_the_centre": [{"ligand": "F", "count": 2, "distances_Å": {"Al–F": 1.631}, "bond_order": 0.66, "relaxed_force_constant_N_per_m": 500, "ligand's_intrinsic_charge_e": -0.6}, {"ligand": "Cl", "count": 1, "distances_Å": {"Al–Cl": 2.06}, "bond_order": 1.0, "relaxed_force_constant_N_per_m": 296, "ligand's_intrinsic_charge_e": -0.35}], "angles_degrees": {"Cl–Al–F": [120], "F–Al–F": [119]}, "centre's_charge_e": {"intrinsic": 1.56, "Bader": 2.52}, "dipole_moment_D": 0.51, "highest_filled_level_eV": -9.99, "orbital_gap_eV": 8.38, "zero_point_energy_kJ_per_mol": 17.7, "entropy_at_298_K_J_per_mol_K": 299, "strongest_harmonic_infrared_bands_[cm⁻¹,km/mol]": [[232, 33], [264, 90], [510, 41], [829, 183], [946, 156]], "atoms_Å": "Al 0.000 0.000 0.000; F -0.262 -0.117 -1.605; F 1.138 1.034 0.543; Cl -1.091 -1.142 1.322"}}, {"species": "AlF2", "name": "aluminium difluoride", "formula": "AlF2", "spin": "doublet", "⟨S²⟩_in_ωB97M-V": 0.751, "starts_relaxed": {"by the learned potential": 8, "by DFT, until clearly higher": 3}, "in_PBE0-D3(BJ)": {"bonds_to_the_centre": [{"ligand": "F", "count": 2, "distances_Å": {"Al–F": 1.647}, "bond_order": 0.69, "relaxed_force_constant_N_per_m": 449, "ligand's_intrinsic_charge_e": -0.61}], "angles_degrees": {"F–Al–F": [120]}, "centre's_charge_e": {"intrinsic": 1.21, "Bader": 1.78}, "centre's_intrinsic_spin_population": 0.9, "dipole_moment_D": 1.82, "highest_filled_level_eV": -7.08, "orbital_gap_eV": 3.69, "zero_point_energy_kJ_per_mol": 11.2, "entropy_at_298_K_J_per_mol_K": 266, "strongest_harmonic_infrared_bands_[cm⁻¹,km/mol]": [[230, 36], [748, 71], [897, 154]], "atoms_Å": "Al 0.000 0.000 0.000; F -0.377 0.894 1.331; F 1.577 -0.243 -0.406"}}, {"species": "Cl", "name": "chlorine atom", "formula": "Cl", "smiles": "[Cl]", "spin": "doublet", "⟨S²⟩_in_ωB97M-V": 0.752}], "run_times": ["search over shapes, conformers and spins, with the learned potential OrbMol-v2, 2 runs (3 to 4 atoms): 14 to 19 s each on 4 vCPUs (AMD EPYC).", "PBE0-D3(BJ) relaxations and vibrations, in the DFT code, 3 runs (1 to 4 atoms): 5 to 58 s each on 4 vCPUs (AMD EPYC, Intel Xeon).", "single points in four functionals, with PBE0's charges and bond orders, in the DFT code, 3 runs (1 to 4 atoms): 7 to 23 s each on 4 vCPUs (AMD EPYC, Intel Xeon).", "CCSD(T) in a triple-zeta basis, and MP2 in a quadruple-zeta one, in the DFT code, 3 runs (1 to 4 atoms): 4 to 13 s each on 4 vCPUs (AMD EPYC).", "PBE0-D3(BJ) single points of the two unrelaxed fragments, in the DFT code (3 atoms): 5 s on 4 vCPUs (AMD EPYC)."]}